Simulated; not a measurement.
{"formula": "Ba4GeSb", "space_group": "C2/c", "property": "Mössbauer parameters", "of": {"nucleus": "121Sb"}, "method": {"name": "r²SCAN", "program": "dft", "known_error": "In our tests its isomer shifts missed 16 measured ones by 0.5 mm/s on average, and its quadrupole couplings missed 83 measured ones of various elements, three of them Sb's, by 10% in the median."}, "notes": ["The parameters are for atoms at rest. Velocities are for the γ ray of 37.13 keV. The coupling is eQVzz, for the ground level's tabulated quadrupole moment Q of −543 mb (Stone, IAEA, INDC(NDS)-0833, 2021).", "The hyperfine field rests on the calculated magnetic order, leaves out its orbital and dipolar parts, and isn't given as a value. At Sb in Pd₂MnSb it was 15% too large (Phys. Rev. C 13, OSTI 7362589).", "The isomer shift is against InSb, from the density at the nucleus by a straight line that is fitted to the measured shifts of 16 sites. In our tests that line put InSb itself at +0.47 mm/s, and not at zero. How well it ranks similar crystals hasn't been tested.", "Spin–orbit coupling is left out, which can move the gradients at and beside Sb. In our tests it moved some heavy elements' by next to nothing, and Bi's in Bi₂Se₃ by over half.", "The gradients are those of the magnetic state, whose order, uneven filling of the orbitals or slight distortion can give a site a gradient or an asymmetry that the structure's symmetry forbids."], "caution": "The crystal's structure or ground state is in some doubt; see the notes after the results.", "values": {"sites": {"Sb": {"isomer_shift_mm_per_s": 0.97, "quadrupole_coupling_mm_per_s": -2.7, "Vzz_1e21_V_per_m2": 6.17, "asymmetry": 0.58, "Vzz_axis": "at 53° to its shortest bond (to Ba)", "contact_hyperfine_field_T": null}}}, "structure": {"cell": {"a": 10.724, "b": 15.068, "c": 7.97, "beta": 123.88}, "sites": [["Ba", "8f", 0.1151, 0.1725, 0.0844], ["Ba", "8f", 0.2087, 0.4412, 0.2784], ["Ge", "4e", 0, 0.9993, 0.25], ["Sb", "4e", 0, 0.6355, 0.25]], "relaxed_in": "r²SCAN", "starting_structure": "a calculated one from the Alexandria database"}, "ground_state": {"method": "r²SCAN", "program": "dft", "energy_above_hull_meV_per_atom": 71, "magnetic_order": "ferromagnetic"}, "notes_on_the_results": {"notes": ["At Sb the calculation gives a contact hyperfine field of +1.2 T, counted as positive along the crystal's net spin moment.", "By Löwdin's projections, Sb's valence shell holds 1.55 s and 3.98 p electrons, of which the p orbital along the axis of Vzz holds 1.31 electrons, and the two across it 1.33 each on average. These counts move charge from anions to cations, so they compare only between sites with like neighbours, and to about 0.03 electron. In our tests an imbalance of under 0.2 electron followed the gradient poorly. In a few test crystals an s electron was worth about −19 mm/s of shift, and a p electron +1.", "The remaining notes are on the crystal's structure and ground state.", "DFT often gives a metal weak moments that the real one lacks, so this one's may not be real."]}, "run_times": {"this_property": ["r²SCAN single point with electric field gradients, 2 runs (12 atoms, spin-polarised): 49 s (192 k-points) and 2.8 min (360 k-points) on 16 vCPUs.", "r²SCAN single point (12 atoms, 192 k-points, spin-polarised): 2.4 min on 16 vCPUs (Intel Xeon).", "Together these used 95 vCPU-minutes."]}}